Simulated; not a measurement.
{"fragment": "SiHI2", "formula": "SiHI2", "covered_by": "Si*, 12 in the cell, or 7.6 a nm²", "face": "IrSi(011)", "about": "Part of a network of reactions for the thermal atomic layer deposition of IrSi on itself. The slab was cut from the crystal at rev-vdW-DF2's lattice (a = 5.556, b = 3.295, c = 6.265 Å), and is 7.4 Å thick, with its lowest 50% of atoms held and Si outermost. In rev-vdW-DF2 it had the lowest surface energy, by only 1 to 3%, of 38 endings of 9 low-index faces that aren't polar, each in its smallest cell, at chemical potentials midway between those of the film's equilibria with its two neighbouring solids. In rev-vdW-DF2's tests of this slab with Cl, CO and an adatom, a finer k-mesh than the energies' moved an energy of adsorption by up to 0.03 eV (1.6%), and more held layers by 0.07 eV (4.1%), where the percentages are of those energies' mean size.", "method": "Plane-wave PAW DFT in our DFT code. rev-vdW-DF2 made the structures and vibrations, from starts that learned potentials proposed, and r²SCAN+rVV10, optB88-vdW and RPBE are single points on those structures. optB88-vdW is close kin to rev-vdW-DF2, so their agreement shows little. RPBE has no dispersion, so it binds large fragments too weakly, to the slab and to each other. A star marks what is adsorbed. Energies are electronic, with no zero-point energy unless they say so. PET-MAD ran with D3 dispersion. The slab is Ir48Si48, with its lowest 48 atoms held, in a cell of 1.57 nm² by 25 Å, with a dipole correction. Its k-mesh is 2×2 shifted for structures and 2×2 shifted for energies, which are extrapolated from a Gaussian smearing of 0.2 eV. Each energy had a search for lower electronic states. rev-vdW-DF2's also tested for a magnet, and the other methods have spin only where it found one. In a bond or a structure the slab's atoms are marked (s) and the layer's (l), and z is from the slab's highest atom under the layer alone. Atoms count as bonded within 1.22 times the sum of their covalent radii plus 0.1 Å, and hollows of different stacking aren't told apart. Wavenumbers are with the slab held still, so by the reduced mass the stretch of a bond to one of its atoms is too low, by up to about half where that atom is much the lighter. The layer is held still too, so the stretch of a heavy atom's bond to one of its light atoms can be several times too low. The layer serves as the surface. Its atoms stay near their places in the lowest arrangement found in which all touch the slab, and none of the slab's moves by over about 1.8 Å. Each energy is taken against that layer alone. Whatever the equation names is added to the whole layer. Whether such a layer would form, or last at a process's temperature, isn't tested here.", "the_layer_alone_in_rev-vdW-DF2": {"copies_by_their_bonds": {"Si to 2 Ir and 1 Si": 8, "Si to 2 Ir": 4}, "contacts_of_bonding_length_between_copies": {"Si–Si": 12}}, "known_errors": ["Against 9 binding energies of H, O and small molecules on Ru, Rh and Ir, derived from measurements, the mean absolute error was 0.33 eV (29% of the mean size) in rev-vdW-DF2, 0.49 (43%) in r²SCAN+rVV10, 0.33 (29%) in optB88-vdW and 0.29 (25%) in RPBE. In rev-vdW-DF2, all of them were too strong. RPBE's error is mostly that of NH₃ and two alkanes, which it binds too weakly or not at all. In rev-vdW-DF2, 7 differences between them of over 0.2 eV (0.61 on average) were 25% off, and 100% had the right sign. So rev-vdW-DF2 missed our pass mark (0.2 eV and 25%, with differences under 50% off and 85% right in sign). Trends between faces are barely tested. No measured case had a halogen, a precursor or a large ligand, or was on Mo or a compound.", "That check is of clean faces. Among spectators only two values were checked, water's binding among O on Ru and CO's barrier to burning among O on Rh (with 0.44 of a layer, against the measured 0.5), and the mean absolute error was 0.18 eV (20% of the mean size) in rev-vdW-DF2, 0.33 (37%) in r²SCAN+rVV10, 0.18 (21%) in optB88-vdW and 0.27 (30%) in RPBE. These are too few for a pass.", "A lower arrangement may exist. A fragment that is no step's reactant has seldom had such a start.", "Of 161 random states and tops on covered faces, a search twice as long from another seed found one lower by over 0.1 eV for 29 (18%), by 1.12 eV at most, and only a higher one for 25. It found one for 1 of the 2 that had none.", "In 14 random cases with no spin in the narrower cells, VASP's r²SCAN+rVV10 gave the saddles' heights over their two ends within 0.008 eV of this program's on average (1.0% of their mean size), and 0.04 eV at worst."], "search": "The learned potential PET-MAD relaxed 112 starts, and then 64 changes to the lowest. Another learned potential relaxed the lowest again, with more starts. DFT relaxed 5 of the proposed structures.", "reaction": "2 HI(g) + SiH4(g) → SiHI2* + 2.5 H2(g)", "its_energy_eV": {"covered": {"rev-vdW-DF2": -3.71, "r²SCAN+rVV10": -4.02, "optB88-vdW": -3.72, "RPBE": -2.21, "range": "1.81 eV, 53% of their mean size (0.31 eV without RPBE)", "signs": "agree"}}, "in_rev-vdW-DF2": {"bonded": "I to 1 Si (×2); Si to 2 Si", "bonds_to_the_slab_Å": {"I1–Si(s)": [2.77], "Si2–Si(l)": [2.38, 2.38], "I4–Si(s)": [2.68]}, "own_bonds_Å": {"I1–Si2": 2.73, "Si2–H3": 1.49, "Si2–I4": 2.83}, "bader_charge_e": -0.53, "bader_charges_e": {"I1": -0.39, "Si2": 0.89, "H3": -0.62, "I4": -0.4}, "work_function_eV": {"the_layer_alone": 4.72, "with_it": 4.58}, "structure_Å": "I1 0.00 0.00 2.66; Si2 2.29 -1.47 2.42; H3 2.34 -1.51 3.91; I4 4.64 -3.02 2.59; Si(s) -0.23 0.15 -0.09; Si(l) 3.41 0.08 1.00; Si(l) 1.27 -3.07 0.99; Si(s) 4.46 -2.84 -0.08"}, "notes": ["So that value says nothing of the layer's effect, and isn't given."], "run_times": ["a search for a fragment's layers with the learned potential PET-MAD (132 atoms): 5,184 s on 16 vCPUs (AMD EPYC).", "anneals by molecular dynamics, and relaxations with a learned potential, and not DFT (108 atoms): 85 s on one shared H100.", "relaxations with a learned potential, and not DFT, 2 runs (108 to 112 atoms): 2 to 19 s each on one shared H100.", "rev-vdW-DF2 relaxation of a slab in our DFT code, 10 runs (108 to 112 atoms): 117 to 600 s each on 16 vCPUs (AMD EPYC, Intel Xeon).", "rev-vdW-DF2 single point on a slab in our DFT code, with a search for lower electronic states, 4 runs (108 to 112 atoms): 108 to 373 s each on 16 vCPUs (AMD EPYC, Intel Xeon).", "a search for a fragment's poses with the learned potential PET-MAD (112 atoms): 425 s on 16 vCPUs (AMD EPYC).", "r²SCAN+rVV10 single point on a slab in our DFT code, with a search for lower electronic states, 2 runs (108 to 112 atoms): 137 to 461 s each on 16 vCPUs (AMD EPYC, Intel Xeon).", "optB88-vdW single point on a slab in our DFT code, with a search for lower electronic states, 2 runs (108 to 112 atoms): 44 to 57 s each on 16 vCPUs (AMD EPYC, Intel Xeon).", "RPBE single point on a slab in our DFT code, with a search for lower electronic states, 2 runs (108 to 112 atoms): 25 to 56 s each on 16 vCPUs (AMD EPYC).", "rev-vdW-DF2 force constants of an adsorbate by finite differences in our DFT code (112 atoms): 456 s on 16 vCPUs (AMD EPYC)."]}